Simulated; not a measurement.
{"formula": "TaAl3", "space_group": "I4/mmm", "property": "surface energy and work function", "of": {"face": "(0 0 1)", "terminations": ["TaAl, with 2 Al at 2.13 Å beneath it as cut", "2 Al, with TaAl at 2.13 Å beneath it as cut"]}, "method": {"name": "r²SCAN on a slab", "program": "dft", "known_error": "In our r²SCAN tests, work functions were 0.2 eV too low on average and up to 0.7 (37 faces of 16 crystals), and five elements' mean surface energies within 21% of measurement; compounds' are untested."}, "notes": ["The surface stress is rough: in our test on one face of a metal, it went from 0.8 to 1.9 N/m with the mesh and the thickness.", "The cut breaks 27.2 Al–Al (2.86 Å) and 27.2 Ta–Al (2.86 Å) bonds per nm², for the two new faces together.", "The slab's two sides differ, so its energy and stress are their means, and any pair of numbers is in the order of the terminations.", "The slab is bare and stoichiometric. A learned potential (PET-OMat) chose its cut and starting positions, from which r²SCAN relaxed it, with its middle held. A reconstruction may have been missed, and no other thickness was tried.", "The values leave out spin–orbit coupling."], "values": {"mean_surface_energy_J_per_m2": 2.22, "work_function_eV": [4.52, 4.26], "mean_tensile_surface_stress_averaged_over_directions_N_per_m": 2.1, "outer_atoms_move_out_from_slab_middle_A": [{"Ta": -0.04, "Al": 0.28}, {"Al": -0.01}]}, "measured": ["Measured on TaAl3 (phase not stated): work function 3 eV (1500 K, approximate)."], "structure": {"cell": {"a": 3.836, "c": 8.504}, "sites": [["Ta", "2a", 0, 0, 0], ["Al", "2b", 0, 0, 0.5], ["Al", "4d", 0, 0.5, 0.25]], "relaxed_in": "r²SCAN", "starting_structure": "a measured one from the Crystallography Open Database", "slab": {"atoms": 16, "thickness_A": 17.0, "surface_cell": {"a": 3.84, "b": 3.84, "gamma": 90.0}}}, "ground_state": {"method": "r²SCAN", "program": "dft", "energy_above_hull_meV_per_atom": 0, "magnetic_order": "none"}, "run_times": {"this_property": ["The learned potential PET-OMat, screening and relaxations of candidate slabs, 3 runs (at most 112 atoms): from 23 s (1 face) to 84 s (13 faces) on 16 vCPUs, summing to 2.3 min.", "r²SCAN relaxation in a fixed cell, 4 runs (cell with vacuum, 4 steps): from 37 s (16 atoms, 100 k-points) to 1.7 min (32 atoms, 40 k-points) on 16 vCPUs, summing to 5.4 min.", "r²SCAN single point, 3 runs (cell with vacuum): from 23 s (28 atoms, 110 k-points) to 44 s (32 atoms, 88 k-points) on 16 vCPUs (AMD EPYC), summing to 91 s.", "r²SCAN single point, 5 runs: from 11 s (4 atoms, 4,275 k-points) to 62 s (8 atoms, 1,672 k-points) on 4 vCPUs, summing to 2.6 min.", "Together these used 2.6 vCPU-hours.", "These runs were for 4 cuts of its faces together."]}}